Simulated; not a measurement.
{"material": "amorphous Si₃₆Ge₂₄Te₄₀", "nominal_atomic_percent": {"Ge": 24.0, "Si": 36.0, "Te": 40.0}, "how_its_cells_were_made": "A learned potential (a NEP) cooled 6 melts of about 100 atoms (starting temperature 1200 K) at 0.7 K/ps, under 0.3 GPa, and another, PET-MAD, annealed them. VASP, in r²SCAN+rVV10 without spin, then relaxed each glass's atoms and volume at 0 K. The melts were cooled under a load, which was chosen to bring six trial glasses near their measured densities. So fast a quench leaves more disorder than a real glass has, and the composition may really crystallise or unmix.", "cells": 6, "density": {"method": "The volume that VASP's r²SCAN+rVV10 gave after the learned potential's quench.", "known_error": "It was about 4% under the measured density in 32 chalcogenide glasses and films.", "g_per_cm3": 4.53}, "thermal_conductivity": {"method": "Calculated by the harmonic theory of Allen and Feldman, in r²SCAN+rVV10 without spin, by our plane-wave PAW DFT code. That relaxed each cell's atoms again at its volume, to 0.003 eV/Å, and found its force constants by perturbation theory, at 300 eV and Γ. They were interpolated to 4×4×4 wavevectors, with the long-ranged forces of the Born charges. Those forces are left out in cells 1, 2 and 3, where the filled and empty levels at that k-point, which may be a defect's, lie within 0.5 eV, and the levels there are smeared by 0.05 eV. A mode's diffusivity sums its couplings to the others by the heat flux, and we gave that sum's delta function a Gaussian's standard deviation of 0.48 to 0.52 meV, which is four spacings of the lower half of the modes. The modes have Bose–Einstein statistics, and the structure is frozen at every temperature. Anharmonicity, the long free paths of sound waves, any electrons' heat and a film's interfaces are left out.", "known_error": "It usually reads low, and it failed its check on changes. For about 35 chalcogenide glasses and films at room temperature, it gave a median of about 0.75 of the measured value, and 0.6 to 1.15 for eight in ten. Most bulk selenides read about 0.7, as did Ge₂Sb₂Te₅, the best-measured film, while one laboratory's films and two Te-rich glasses mostly read high. It followed the changes among bulk Ge–Ga–Se glasses, but among like tellurides it did worse than assuming none. Other temperatures are unchecked, and many such glasses soften or crystallise below 600 K.", "numerical_tests": "In tests on about ten chalcogenide cells, another k-point moved the value at 300 K by up to 4%, and the recommended 500 eV by about 1% at most. Leaving out the Born charges' forces lowered it by 2 to 6%. VASP's force constants, with our own sum, gave 7% more in one cell. Twice the atoms moved GeSe₂'s by −1 ± 3%.", "at_300_k_w_per_m_k": 0.163, "its_standard_error_over_the_cells": 0.004, "by_cell_at_300_k_w_per_m_k": {"1": 0.171, "2": 0.162, "3": 0.157, "4": 0.148, "5": 0.175, "6": 0.166}, "thermal_diffusivity_at_300_k_mm2_per_s": 0.124, "by_temperature_w_per_m_k": {"100 K": 0.142, "150 K": 0.153, "200 K": 0.159, "250 K": 0.161, "300 K": 0.163, "400 K": 0.165, "500 K": 0.166, "600 K": 0.166}}, "minimum_thermal_conductivity": {"method": "Cahill and Pohl's formula, for comparison, with the speeds of sound from Voigt's averages of VASP's r²SCAN+rVV10 elastic constants. For those a learned potential proposed how the ions follow a strain.", "known_error": "It reads high. For about 35 chalcogenides, the value at 300 K was a median 1.3 times the measured one, and 1.1 to 2.1 for eight in ten. Such cells' Young's moduli average about 14% under the measured ones, so the speeds are probably a little low.", "longitudinal_and_transverse_speeds_km_per_s": [3.27, 1.87], "at_300_k_w_per_m_k": 0.4, "at_high_temperature_w_per_m_k": 0.42}, "thermodynamics": {"method": "Our harmonic sums over the same r²SCAN+rVV10 modes of our DFT code, at constant volume.", "known_error": "They weren't checked against measurements. They leave out anharmonicity, expansion, the glass transition and the configurational entropy.", "heat_capacity_j_per_g_k": {"100 K": 0.191, "150 K": 0.236, "200 K": 0.262, "250 K": 0.279, "300 K": 0.289, "400 K": 0.3, "500 K": 0.306, "600 K": 0.309}, "vibrational_entropy_at_300_k_j_per_k_and_mole_of_atoms": 36.1, "zero_point_energy_mev_per_atom": 35.1}, "vibrations": {"method": "Our sums over the same harmonic r²SCAN+rVV10 modes and Allen–Feldman diffusivities of our DFT code, with the cells pooled. A participation ratio is 1 where all atoms share a mode's energy equally.", "known_error": "They weren't checked against measurements. In four cells of various glasses, VASP's wavenumbers agreed within about 5 cm⁻¹ (root mean square). So small a cell describes the lowest band poorly, and overstates a localised mode's participation ratio.", "columns": ["per cent of the modes", "their mean diffusivity in mm²/s", "per cent of the conductivity at 300 K", "their mean participation ratio at Γ", "per cent of the infrared intensity at Γ, by the Born charges of cells 4, 5 and 6"], "by_wavenumber_per_cm": {"0 to 50": [11.7, 0.335, 34.5, 0.25, 2.1], "50 to 100": [26.0, 0.184, 41.8, 0.33, 10.1], "100 to 150": [12.6, 0.09, 9.8, 0.26, 10.0], "150 to 200": [11.2, 0.063, 5.9, 0.19, 14.6], "200 to 250": [7.9, 0.046, 2.9, 0.15, 10.9], "250 to 300": [5.1, 0.036, 1.4, 0.13, 9.8], "300 to 350": [7.8, 0.027, 1.5, 0.09, 18.7], "350 to 400": [8.1, 0.025, 1.4, 0.08, 14.7], "400 to 450": [4.4, 0.019, 0.5, 0.09, 5.0], "450 to 500": [4.6, 0.011, 0.3, 0.07, 3.8], "500 to 550": [0.6, 0.001, 0.0, 0.04, 0.2]}}, "dielectric_response": {"method": "Perturbation theory in r²SCAN+rVV10 by our DFT code, on one shifted k-point, with the ions' part from the harmonic modes at Γ. One soft mode can dominate that part in a cell, so these are medians over cells 4, 5 and 6.", "known_error": "These weren't checked against measurements, and defect levels in a quenched cell's gap can inflate them. In 99 chalcogenide cells the electronic constant was a median 6% above that of a method in VASP, and the static one 9%. In cells 4, 5 and 6, the program warned that the k-points may be too few for this response.", "electronic_dielectric_constant": 14.2, "static_dielectric_constant": 17.6, "mean_born_charges_e": {"Ge": 1.02, "Si": 0.75, "Te": -1.29}}, "run_times": ["r²SCAN+rVV10 relaxation, perturbation theory and Allen–Feldman sums in our DFT code, 3 runs (100 atoms): 718 to 754 s each on 16 vCPUs (AMD EPYC).", "r²SCAN+rVV10 relaxation, perturbation theory with a field and Allen–Feldman sums in our DFT code, 3 runs (100 atoms): 713 to 1,028 s each on 16 vCPUs (AMD EPYC)."]}